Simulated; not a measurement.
{"formula": "La8RuAu5", "space_group": "I-4", "property": "Mössbauer parameters", "of": {"nucleus": "197Au"}, "method": {"name": "r²SCAN", "program": "dft", "known_error": "Those of linear gold(I) were 11 to 38% too small, and those of square-planar gold(III) up to 1.9 mm/s off, most of all where the measured one is near zero."}, "notes": ["Spin–orbit coupling is left out, which can move the gradients at and beside Au. In our tests it moved some heavy elements' by next to nothing, and Bi's in Bi₂Se₃ by over half.", "Where the asymmetry is near 1, the signs and Vzz's axis say little.", "The line was fitted to shifts from −1.47 to +2.45 mm/s, so one outside that range may be further off."], "structure": {"cell": {"a": 9.19, "c": 9.57}, "sites": [["La", "8g", 0.0548, 0.1802, 0.3059], ["La", "8g", 0.0649, 0.2876, 0.9421], ["Ru", "2a", 0, 0, 0], ["Au", "2c", 0, 0.5, 0.25], ["Au", "8g", 0.1148, 0.2543, 0.6178]], "relaxed_in": "r²SCAN", "starting_structure": "a calculated one from the Alexandria database"}, "values": {"sites": {"Au1": {"isomer_shift_mm_per_s": null, "quadrupole_splitting_mm_per_s": -1.73, "Vzz_1e21_V_per_m2": -16.3, "asymmetry": 0, "Vzz_axis": "along c"}, "Au2": {"isomer_shift_mm_per_s": null, "quadrupole_splitting_mm_per_s": 2.92, "Vzz_1e21_V_per_m2": 24.1, "asymmetry": 0.96, "Vzz_axis": "at right angles to c (towards a neighbouring La)"}}}, "ground_state": {"method": "r²SCAN", "program": "dft", "energy_above_hull_meV_per_atom": 56, "magnetic_order": "none"}, "notes_on_the_results": {"notes": ["The parameters are for atoms at rest. Velocities are for the γ ray of 77.3 keV. The splitting has the sign of eQVzz, for the ground level's tabulated quadrupole moment Q of +547 mb (Stone, IAEA, INDC(NDS)-0833, 2021). A site's number counts its element's sites in the structure's order.", "At Au1 the isomer shift comes out as +7.86 mm/s.", "At Au2 the isomer shift comes out as +7.78 mm/s.", "By Löwdin's projections in the DFT code, Au1's d orbitals hold 9.57 electrons, and dxy + dx²−y² − (dxz + dyz)/2 − dz² is −0.05, with z along the axis of Vzz; Au2's d orbitals hold 9.57 electrons, and dxy + dx²−y² − (dxz + dyz)/2 − dz² is +0.01, with z along the axis of Vzz. These counts move charge from anions to cations, so they compare only between sites with like neighbours, and to about 0.03 electron. A positive imbalance makes Vzz more positive, but uneven p orbitals, which aren't counted, often outweigh it.", "The isomer shift is against a source in Pt, from the density at the nucleus by a straight line that is fitted to the measured shifts of 12 sites. It misses those by nearly a fifth of their range, so the shift isn't given as a value."]}, "run_times": {"this_property": ["r²SCAN single point with electric field gradients (14 atoms, 500 k-points): 3.2 min on 4 vCPUs (Intel Xeon).", "r²SCAN single point with electric field gradients on a coarser k-mesh as a check (14 atoms, 6×6×6 k-mesh): 1.8 min on 4 vCPUs (Intel Xeon).", "r²SCAN single point (14 atoms, 6×6×6 k-mesh): 27 s on 16 vCPUs (AMD EPYC).", "Together these used 27 vCPU-minutes."]}}